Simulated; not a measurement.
{"material": "amorphous Zr₇₂Fe₂₈", "nominal_atomic_percent": {"Fe": 28.0, "Zr": 72.0}, "how_its_cells_were_made": "The learned potential PET-OMat-S 1.0 cooled 6 melts of about 100 atoms (starting temperature 1600 to 1900 K) at 13 to 15 K/ps, with its pressure corrected to DFT's, to 45% of their starting temperature, and then to 300 K in a few ps. VASP, in r²SCAN at one k-point, with collinear spin from a ferromagnetic start, then relaxed each glass's atoms and volume at 0 K. So fast a quench leaves more disorder than a real glass has, and the composition may really crystallise or unmix.", "cell": "Number 3 of 5. One cell's values scatter about the glass's.", "atoms_in_the_cell": {"Fe": 28, "Zr": 72}, "structure": {"method": "A learned potential's quench, relaxed in r²SCAN by VASP.", "cubic_cell_side_angstrom": 12.569, "positions_angstrom": {"Fe": [[6.54, 2.76, 7.27], [7.56, 8.11, 5.69], [5.74, 3.32, 11.56], [0.78, 12.04, 12.26], [10.7, 1.95, 6.34], [2.02, 0.99, 4.53], [11.36, 6.46, 1.95], [7.72, 11.79, 9.19], [5.7, 9.83, 6.22], [10.3, 5.93, 9.12], [2.83, 11.93, 6.4], [6.26, 7.28, 1.88], [4.9, 8.29, 11.91], [7.08, 1.67, 12.5], [1.0, 4.47, 11.21], [9.35, 3.91, 2.85], [11.68, 1.24, 11.41], [2.89, 9.44, 3.18], [4.9, 5.31, 2.65], [2.49, 8.24, 11.73], [4.0, 10.17, 7.78], [1.44, 2.33, 2.69], [5.05, 7.3, 9.83], [6.94, 10.19, 2.34], [7.23, 5.51, 6.89], [11.2, 10.38, 3.12], [2.22, 0.81, 11.08], [11.19, 1.76, 8.63]], "Zr": [[5.71, 4.76, 9.1], [1.05, 2.68, 9.2], [4.3, 11.56, 4.28], [8.77, 6.06, 1.48], [9.5, 6.6, 6.66], [6.01, 5.88, 12.35], [0.54, 0.88, 6.73], [6.19, 1.57, 4.98], [7.55, 11.15, 4.7], [10.7, 12.18, 4.92], [8.24, 4.09, 11.59], [3.2, 5.82, 11.07], [0.48, 6.9, 6.43], [7.23, 5.96, 4.2], [5.37, 7.39, 7.14], [7.27, 11.71, 11.96], [9.05, 11.42, 1.95], [5.74, 12.15, 7.28], [0.59, 6.67, 0.19], [9.67, 1.78, 0.64], [2.69, 0.12, 1.79], [0.52, 7.88, 3.44], [3.0, 10.62, 11.3], [4.59, 0.67, 12.05], [9.08, 9.72, 10.3], [5.17, 4.44, 5.86], [10.27, 6.87, 11.46], [8.19, 9.76, 7.46], [3.23, 12.5, 8.97], [0.36, 6.3, 9.6], [5.81, 9.97, 9.77], [10.81, 11.36, 12.09], [9.33, 0.95, 10.29], [4.71, 10.28, 1.27], [1.47, 4.88, 2.54], [11.37, 4.17, 1.13], [1.2, 9.94, 1.23], [2.86, 8.98, 5.66], [6.79, 3.53, 2.0], [10.79, 8.76, 1.14], [11.76, 2.47, 3.99], [6.08, 0.39, 2.19], [3.86, 3.56, 0.71], [3.62, 2.93, 10.14], [1.08, 2.39, 0.11], [0.12, 9.2, 10.92], [11.03, 5.57, 4.2], [8.49, 0.89, 7.04], [0.26, 12.14, 9.72], [2.65, 8.32, 8.99], [8.82, 1.49, 3.5], [1.04, 11.08, 4.22], [11.08, 8.53, 8.43], [3.76, 2.8, 3.59], [3.69, 2.07, 6.88], [11.1, 3.8, 10.6], [6.38, 1.56, 9.63], [5.49, 8.58, 3.9], [2.78, 5.32, 7.88], [8.75, 3.65, 5.5], [0.84, 10.28, 7.37], [8.7, 3.81, 8.53], [11.6, 4.24, 7.34], [12.08, 0.19, 1.98], [8.88, 8.47, 3.43], [7.61, 8.74, 0.19], [10.95, 9.16, 5.56], [3.19, 6.3, 4.63], [3.44, 7.37, 1.6], [7.74, 7.01, 9.51], [1.45, 3.89, 5.48], [10.63, 11.54, 7.98]]}}, "density": {"method": "The volume that VASP's r²SCAN gave after the learned potential's quench.", "known_error": "Against 31 measured amorphous metals it was 3% high on average, and its root-mean-square error in a change was 9%.", "g_per_cm3": 6.8}}